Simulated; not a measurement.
{"formula": "SiSe2", "space_group": "Ibam", "property": "the gap and the moments in a hybrid functional", "method": {"name": "a hybrid functional, starting from the crystal as relaxed in r²SCAN+rVV10", "program": "dft", "settings": {"hybrid": "r2SCAN0"}, "run_in": "r²SCAN0", "as_run": ["The DFT code calculated the crystal as relaxed in r²SCAN+rVV10, with no atom moved, in r²SCAN0, which has 25% exact exchange at every range, with the rest of exchange and correlation from r²SCAN."], "in_general": "Bands and any moments are made self-consistent in the hybrid from the ground state's magnetic order, with atoms held and without spin–orbit coupling. The less a crystal screens, the more exact exchange it needs. In our tests against 125 nonmagnetic solids' measured gaps, HSE06 was mostly nearer where PBE0 gave under 5 eV, which averaged 0.5 too wide. PBE0 was nearer above. Beyond 6.5 eV both fell short. The DFT code gives the levels and the moments, and our own scripts find the band edges among them."}, "notes": ["The DFT code calculated the crystal as relaxed in r²SCAN+rVV10, with no atom moved, in r²SCAN0, which has 25% exact exchange at every range, with the rest of exchange and correlation from r²SCAN."], "values": {"band_gap_by_r²SCAN0_in_eV": 3.54}, "structure": {"cell": {"a": 5.999, "b": 9.57, "c": 5.849}, "sites": [["Si", "4a", 0, 0, 0.25], ["Se", "8j", 0.2146, 0.1244, 0]], "relaxed_in": "r²SCAN+rVV10", "starting_structure": "a measured one from the Crystallography Open Database"}, "notes_on_the_results": {"notes": ["Band gap (r²SCAN0): 3.54 eV, indirect, from a point near k = (0.6, 0, 0) to the zone-boundary point k = (0, 1, 0). The least direct gap is 3.77 eV, at the zone-boundary point k = (0, 1, 0). r²SCAN+rVV10's own gap is 2.01 eV, and its least direct gap is 2.22 eV. Here k is in the reciprocal axes of the conventional cell."]}, "run_times": {"this_calculation": ["r²SCAN0 single point with band energies (6 atoms, 4×4×4 k-mesh, bands at 2 k-points): 16 s on 16 vCPUs (Intel Xeon)."]}}